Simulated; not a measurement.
{"formula": "Y3Au2Si3", "space_group": "Cmcm", "property": "Mössbauer parameters", "of": {"nucleus": "197Au"}, "method": {"name": "r²SCAN", "program": "dft", "known_error": "Those of linear gold(I) were 11 to 38% too small, and those of square-planar gold(III) up to 1.9 mm/s off, most of all where the measured one is near zero. These runs use the DFT code's usual PAW data, as the ground state did."}, "notes": ["The hyperfine field rests on the calculated magnetic order, leaves out its orbital and dipolar parts, which can be as large, and isn't given as a value. It has hardly been tested at this nucleus, and may be several times off.", "Spin–orbit coupling is left out, which can move the gradients at and beside Au. In our tests it moved some heavy elements' by next to nothing, and Bi's in Bi₂Se₃ by over half.", "The gradients are those of the magnetic state, whose order, uneven filling of the orbitals or slight distortion can give a site a gradient or an asymmetry that the structure's symmetry forbids.", "The line was fitted to shifts from −1.47 to +2.45 mm/s, so one outside that range may be further off.", "The remaining notes are on the crystal's structure and ground state.", "r²SCAN can give a metal moments that are too large, or that the real one lacks, and can choose the wrong order."], "caution": "The crystal's structure or ground state is in some doubt; see the notes after the results.", "structure": {"cell": {"a": 4.272, "b": 10.645, "c": 14.199}, "sites": [["Y", "4c", 0, 0.1312, 0.25], ["Y", "8f", 0, 0.416, 0.1152], ["Au", "8f", 0, 0.2931, 0.5948], ["Si", "4c", 0, 0.8413, 0.25], ["Si", "8f", 0, 0.1006, 0.0398]], "relaxed_in": "r²SCAN", "starting_structure": "a calculated one from the Alexandria database"}, "values": {"sites": {"Au": {"isomer_shift_mm_per_s": null, "quadrupole_splitting_mm_per_s": 1.62, "Vzz_1e21_V_per_m2": 14.9, "asymmetry": 0.35, "Vzz_axis": "at 88° to its shortest bond (to Si)", "contact_hyperfine_field_T": null}}}, "ground_state": {"method": "r²SCAN", "program": "dft", "energy_above_hull_meV_per_atom": 52, "magnetic_order": "ferromagnetic", "kind_of_order_is_decided_in_this_method": false}, "notes_on_the_results": {"notes": ["The parameters are for atoms at rest. Velocities are for the γ ray of 77.3 keV. The splitting has the sign of eQVzz, for the ground level's tabulated quadrupole moment Q of +547 mb (Stone, IAEA, INDC(NDS)-0833, 2021).", "At Au the isomer shift comes out as +3.64 mm/s.", "At Au the calculation gives a contact hyperfine field of −0.1 T, counted as positive along the crystal's net spin moment.", "By Löwdin's projections in the DFT code, Au's d orbitals hold 9.53 electrons, and dxy + dx²−y² − (dxz + dyz)/2 − dz² is −0.04, with z along the axis of Vzz. These counts move charge from anions to cations, so they compare only between sites with like neighbours, and to about 0.03 electron. A positive imbalance makes Vzz more positive, but uneven p orbitals, which aren't counted, often outweigh it.", "The isomer shift is against a source in Pt, from the density at the nucleus by a straight line that is fitted to the measured shifts of 12 sites. It misses those by nearly a fifth of their range, so the shift isn't given as a value.", "The remaining notes are on the crystal's structure and ground state.", "The magnetic order is undecided, since the lowest states are too close to rank with confidence."]}, "run_times": {"this_property": ["r²SCAN single point with electric field gradients (16 atoms, 648 k-points, spin-polarised): 1.8 min on 16 vCPUs (Intel Xeon).", "r²SCAN single point with electric field gradients on a coarser k-mesh as a check (16 atoms, 288 k-points, spin-polarised): 4.0 min on 4 vCPUs (Intel Xeon).", "r²SCAN single point (16 atoms, 300 k-points, spin-polarised): 70 s on 16 vCPUs (AMD EPYC).", "Together these used 63 vCPU-minutes."]}}